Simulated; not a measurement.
{"material": "amorphous SiO₂/largely crystalline HfO₂ with an oxide layer of 75% Ta and 25% Ba", "family": "dipole layers between amorphous silica and largely crystalline hafnia", "design": {"dopant": "Ta", "codopant": "Ba", "share": 25}, "added_cations_1e14_per_cm2": {"Ba": 1.81, "Ta": 5.44}, "method": "Learned potentials made this structure. NEP89 quenched the two films, and PET-MAD relaxed them, and then, with every mass set to 25 u, melted the middle of the stack at 5000 K, held it at 3200 K for 4.5 ps, cooled it to 1400 K in 9 ps and then to 100 K, and relaxed it. r²SCAN at 500 eV (PAW, Γ point, dipole correction) then relaxed it for up to 12 steps, towards 0.12 eV/Å. Atoms tagged 0 stayed where the potentials put them, and those tagged 2 moved as one body. The undoped stacks' and crystalline oxides' values were calculated beforehand in the DFT code, with the same PAW files. A threshold shift is the vacuum step of a blank, which is the same stack with a layer of HfO₂, less this stack's.", "check_against_measurements": "This method missed its check: for six elements, differences between mean shifts were 0.32 V off, where 0.25 was allowed and predicting no change gives 0.44. That supports a large change's direction, and not its size. The other quantities are unchecked. No measured shift was compared for Ba.", "limits": "There is no silicon channel, gate metal or fixed charge, and the layer was put at the interface by hand. The potentials have no explicit long-range electrostatics. PET-MAD's energies favour large dipoles more than r²SCAN's do, so it probably exaggerates differences between layers. The slab's free faces can set its gap. The melt's height is fixed by an assumed volume for each oxide, which the added thickness mostly repeats.", "note": "This is one small glass. Its step scatters from glass to glass by 0.6 to 1.2 V, depending on the layer, so only the mean of many is a prediction. A state's shares are as the DFT code divides it among the atoms, and another division would give other shares.", "zero_of_the_shifts": "The blank only adds HfO₂ to HfO₂, which should shift nothing, yet its vacuum step lies 0.26 ± 0.05 V from that of the stack with no layer, for an unknown cause. So the zero of these shifts is unsure by about that much, and those from the blank were mostly more negative than the measured ones.", "threshold_shift_of_all_cells_V": {"mean": -0.51, "standard_error": 0.082, "cells": 127, "mean_from_the_stack_with_no_layer": -0.246}, "r2SCAN": {"vacuum_step_hafnia_less_silica_eV": -1.311, "slab_gap_eV": 3.918, "highest_filled_state_shares": {"O": 0.95, "Si": 0.0, "Hf": 0.04, "Ba": 0.0, "Ta": 0.0}, "lowest_empty_state_shares": {"O": 0.34, "Si": 0.0, "Hf": 0.08, "Ba": 0.0, "Ta": 0.57}, "threshold_shift_V": -0.518, "largest_force_left_eV_per_angstrom": 0.093, "dopants": {"Ba": {"effective_coordination_number": 6.37, "oxygen_bond_angstrom": 2.797, "share_of_its_oxygens_on_Si": 0.13, "share_of_its_oxygens_on_Hf": 0.87}, "Ta": {"effective_coordination_number": 4.87, "oxygen_bond_angstrom": 1.928, "share_of_its_oxygens_on_Si": 0.29, "share_of_its_oxygens_on_Hf": 0.64}}, "Si_O_Si_bridges": 43, "oxygens_on_one_Si": 10, "O_O_bonds": 0}, "structure_from_the_learned_potentials": {"cell_angstrom": [10.5, 10.5, 30.0], "elements": "O O Si O O Si O O O O Si Si O Si O O Si Si Si O Si O O O Si Si O O O O Si Si O O O O Si O O O O O Si O Si Si O Si O O O O Si O O O O O O O O Si O Si Si Si O O Si O O O O O Hf O O O O O O Hf Hf Hf Hf O Hf Hf O O O O O O O Hf O Hf O O O O O O Hf O Hf Hf O O Hf O Hf O O O O O Hf Hf Hf O O Hf O O O Hf O O O Hf Hf O O Hf O O O O Hf Hf O O O O Ba Ta Ta O O O O O O O O O O O O Ta O Ta Ta O Ta Ba O", "tags": "1001110011011110011100101001010001101000000101000011000101100111111101012112212121111221111122222121122112221122212211111111222211122122121122221111111111111111111111111", "positions_angstrom": [[1.776, 5.366, 11.863], [4.109, 6.675, 7.515], [1.584, 4.051, 8.038], [1.341, 7.823, 10.811], [7.229, 5.635, 11.06], [1.701, 3.962, 11.096], [2.352, 7.379, 5.762], [8.678, 5.124, 7.655], [4.505, 1.499, 10.401], [8.755, 3.371, 9.728], [1.629, 8.667, 6.482], [8.555, 5.416, 11.904], [4.898, 9.567, 17.555], [1.358, 9.018, 9.659], [9.17, 9.26, 12.159], [1.655, 8.47, 8.108], [7.398, 9.168, 8.571], [4.618, 7.871, 13.796], [9.182, 10.169, 10.807], [6.848, 3.635, 18.663], [3.836, 0.393, 6.34], [2.869, 3.189, 7.57], [4.434, 8.778, 15.091], [0.127, 3.354, 7.874], [3.68, 5.303, 14.666], [7.943, 5.652, 6.291], [7.91, 9.407, 5.471], [10.447, 9.813, 9.864], [6.96, 10.434, 7.651], [2.905, 3.925, 14.386], [5.672, 6.67, 7.935], [6.789, 10.482, 6.03], [5.194, 10.15, 5.79], [2.453, 10.2, 9.913], [4.366, 8.697, 12.447], [5.534, 3.272, 6.696], [0.782, 6.644, 11.834], [0.074, 8.82, 5.994], [6.182, 8.06, 8.63], [6.534, 6.389, 6.603], [7.602, 4.289, 5.419], [2.514, 9.981, 6.088], [3.943, 3.288, 6.341], [4.867, 9.483, 10.043], [9.007, 8.393, 6.197], [5.204, 8.316, 11.109], [3.984, 0.674, 7.945], [2.973, 6.073, 6.509], [8.116, 2.613, 7.322], [3.692, 1.853, 5.586], [0.402, 3.038, 11.26], [1.858, 4.381, 9.568], [9.042, 3.619, 8.17], [3.614, 4.779, 5.687], [7.008, 1.477, 5.386], [4.838, 6.745, 10.785], [8.846, 6.849, 5.644], [2.83, 2.995, 11.627], [8.688, 3.816, 12.244], [8.65, 8.45, 7.795], [5.913, 5.393, 8.903], [3.948, 0.236, 9.544], [9.058, 1.225, 11.267], [9.336, 2.804, 11.13], [4.383, 2.648, 11.546], [5.744, 5.404, 10.507], [9.869, 6.063, 11.176], [5.175, 4.007, 11.08], [7.038, 2.917, 6.156], [7.866, 9.812, 9.945], [1.665, 5.462, 7.26], [4.737, 2.199, 13.06], [0.419, 6.084, 24.608], [1.349, 5.979, 20.589], [2.536, 4.324, 20.422], [8.059, 7.825, 22.599], [5.339, 0.83, 22.794], [1.509, 2.64, 20.19], [8.103, 2.573, 24.553], [9.282, 4.51, 18.807], [0.414, 2.584, 24.613], [6.01, 9.973, 15.898], [2.475, 7.776, 20.455], [10.384, 6.141, 19.036], [9.895, 6.141, 14.924], [0.412, 9.586, 24.614], [6.811, 4.324, 24.181], [7.71, 7.817, 20.508], [1.038, 7.892, 19.017], [2.907, 2.736, 16.621], [6.448, 0.875, 18.968], [8.895, 8.006, 18.802], [8.059, 4.322, 22.595], [8.103, 9.57, 24.559], [5.338, 4.329, 22.791], [1.561, 7.835, 24.185], [0.088, 0.832, 22.797], [2.567, 1.065, 20.569], [2.809, 7.841, 22.598], [3.943, 2.678, 21.023], [6.738, 9.688, 20.736], [8.059, 0.821, 22.601], [5.338, 7.833, 22.793], [9.161, 6.19, 20.815], [5.329, 2.602, 19.424], [0.086, 7.834, 22.798], [4.223, 2.58, 23.08], [6.81, 7.825, 24.184], [6.626, 5.895, 20.387], [3.6, 6.595, 13.719], [1.559, 0.834, 24.188], [8.108, 6.069, 24.554], [9.474, 2.579, 23.082], [9.145, 2.614, 21.007], [5.662, 2.578, 24.608], [2.854, 9.586, 24.558], [3.6, 7.389, 18.818], [6.62, 2.572, 20.916], [8.003, 4.21, 20.348], [8.909, 8.674, 16.733], [10.339, 9.633, 19.274], [4.0, 9.428, 20.832], [0.296, 4.324, 15.614], [7.945, 0.945, 20.529], [2.81, 4.332, 22.595], [2.86, 6.084, 24.549], [2.857, 2.588, 24.557], [9.476, 6.078, 23.082], [10.265, 6.834, 16.77], [2.729, 0.739, 14.667], [0.034, 9.696, 17.247], [9.472, 9.581, 23.085], [6.808, 0.824, 24.185], [5.341, 1.361, 15.713], [5.666, 6.078, 24.605], [4.226, 6.081, 23.076], [1.471, 4.779, 18.337], [0.088, 4.329, 22.797], [3.925, 6.154, 20.952], [9.2, 9.477, 20.977], [1.564, 4.332, 24.183], [4.222, 9.582, 23.083], [5.661, 9.578, 24.611], [2.809, 0.838, 22.601], [2.903, 5.812, 16.062], [3.963, 0.929, 19.155], [8.514, 2.523, 17.08], [7.833, 8.374, 13.197], [1.893, 4.274, 16.587], [5.673, 5.852, 17.452], [6.924, 7.929, 16.41], [6.746, 8.27, 11.626], [6.127, 7.185, 14.001], [8.439, 6.282, 13.273], [0.576, 6.891, 13.436], [9.059, 8.114, 14.801], [6.927, 9.713, 14.026], [6.034, 7.955, 19.256], [1.498, 9.887, 20.379], [4.151, 4.374, 19.109], [5.214, 4.938, 15.001], [3.834, 2.081, 14.807], [8.097, 5.292, 15.734], [5.279, 9.834, 19.369], [6.502, 6.181, 15.795], [9.259, 0.805, 19.038], [5.064, 6.19, 19.22], [2.368, 8.638, 16.613], [7.852, 10.37, 16.563]]}, "structure_after_r2SCAN": {"cell_angstrom": [10.5, 10.5, 30.0], "elements": "O O Si O O Si O O O O Si Si O Si O O Si Si Si O Si O O O Si Si O O O O Si Si O O O O Si O O O O O Si O Si Si O Si O O O O Si O O O O O O O O Si O Si Si Si O O Si O O O O O Hf O O O O O O Hf Hf Hf Hf O Hf Hf O O O O O O O Hf O Hf O O O O O O Hf O Hf Hf O O Hf O Hf O O O O O Hf Hf Hf O O Hf O O O Hf O O O Hf Hf O O Hf O O O O Hf Hf O O O O Ba Ta Ta O O O O O O O O O O O O Ta O Ta Ta O Ta Ba O", "tags": "1001110011011110011100101001010001101000000101000011000101100111111101012112212121111221111122222121122112221122212211111111222211122122121122221111111111111111111111111", "positions_angstrom": [[1.706, 5.48, 11.85], [4.109, 6.675, 7.515], [1.584, 4.051, 8.038], [1.265, 7.898, 10.794], [7.139, 5.716, 11.13], [1.635, 4.06, 11.112], [2.352, 7.379, 5.762], [8.678, 5.124, 7.655], [4.41, 1.578, 10.431], [8.712, 3.451, 9.728], [1.629, 8.667, 6.482], [8.47, 5.54, 11.975], [4.823, 10.16, 17.502], [1.338, 9.072, 9.638], [9.164, 9.391, 12.133], [1.655, 8.47, 8.108], [7.398, 9.168, 8.571], [4.557, 8.165, 13.772], [9.184, 10.275, 10.768], [6.729, 4.274, 18.637], [3.836, 0.393, 6.34], [2.869, 3.189, 7.57], [4.369, 9.122, 15.03], [0.127, 3.354, 7.874], [3.609, 5.638, 14.697], [7.943, 5.652, 6.291], [7.91, 9.407, 5.471], [10.458, 9.931, 9.829], [6.96, 10.434, 7.651], [2.858, 4.258, 14.378], [5.672, 6.67, 7.935], [6.789, 10.482, 6.03], [5.194, 10.15, 5.79], [2.469, 10.207, 9.911], [4.351, 8.896, 12.366], [5.534, 3.272, 6.696], [0.703, 6.752, 11.839], [0.074, 8.82, 5.994], [6.182, 8.06, 8.63], [6.534, 6.389, 6.603], [7.602, 4.289, 5.419], [2.514, 9.981, 6.088], [3.943, 3.288, 6.341], [4.926, 9.581, 9.988], [9.007, 8.393, 6.197], [5.202, 8.411, 11.068], [3.984, 0.674, 7.945], [2.973, 6.073, 6.509], [8.116, 2.613, 7.322], [3.692, 1.853, 5.586], [0.319, 3.174, 11.305], [1.844, 4.394, 9.57], [9.042, 3.619, 8.17], [3.614, 4.779, 5.687], [7.008, 1.477, 5.386], [4.802, 6.846, 10.747], [8.846, 6.849, 5.644], [2.735, 3.077, 11.678], [8.601, 3.923, 12.275], [8.65, 8.45, 7.795], [5.913, 5.393, 8.903], [3.94, 0.294, 9.545], [9.02, 1.326, 11.242], [9.261, 2.92, 11.152], [4.29, 2.747, 11.563], [5.686, 5.476, 10.505], [9.78, 6.161, 11.221], [5.064, 4.103, 11.071], [7.038, 2.917, 6.156], [7.882, 9.858, 9.919], [1.665, 5.462, 7.26], [4.658, 2.377, 13.096], [0.246, 6.762, 24.59], [1.222, 6.623, 20.566], [2.389, 4.954, 20.41], [7.886, 8.504, 22.581], [5.166, 1.508, 22.776], [1.37, 3.266, 20.185], [7.931, 3.252, 24.535], [9.162, 5.14, 18.8], [0.241, 3.262, 24.595], [5.934, 10.38, 15.817], [2.316, 8.447, 20.432], [10.271, 6.749, 19.007], [9.806, 6.497, 14.977], [0.239, 10.265, 24.596], [6.638, 5.003, 24.162], [7.582, 8.477, 20.485], [0.883, 8.532, 19.008], [2.825, 3.179, 16.673], [6.323, 1.533, 18.925], [8.751, 8.644, 18.757], [7.886, 5.001, 22.577], [7.931, 10.248, 24.541], [5.166, 5.008, 22.772], [1.388, 8.514, 24.167], [-0.084, 1.51, 22.779], [2.449, 1.704, 20.54], [2.636, 8.519, 22.58], [3.799, 3.328, 20.997], [6.583, 10.36, 20.709], [7.886, 1.5, 22.583], [5.166, 8.511, 22.774], [9.013, 6.858, 20.791], [5.198, 3.26, 19.394], [-0.086, 8.513, 22.78], [4.05, 3.259, 23.062], [6.637, 8.504, 24.165], [6.482, 6.548, 20.379], [3.547, 6.891, 13.702], [1.386, 1.513, 24.17], [7.936, 6.748, 24.536], [9.302, 3.257, 23.064], [8.992, 3.271, 20.982], [5.49, 3.256, 24.59], [2.682, 10.264, 24.54], [3.464, 8.086, 18.811], [6.467, 3.232, 20.893], [7.864, 4.87, 20.317], [8.836, 9.154, 16.679], [10.181, 10.274, 19.22], [3.852, 10.114, 20.804], [0.198, 4.715, 15.694], [7.8, 1.609, 20.499], [2.637, 5.011, 22.576], [2.687, 6.763, 24.531], [2.684, 3.266, 24.538], [9.304, 6.757, 23.063], [10.173, 7.318, 16.804], [2.67, 1.052, 14.828], [-0.098, 10.257, 17.184], [9.3, 10.26, 23.067], [6.635, 1.503, 24.167], [5.296, 1.809, 15.71], [5.493, 6.757, 24.586], [4.054, 6.76, 23.058], [1.37, 5.336, 18.366], [-0.084, 5.008, 22.778], [3.778, 6.833, 20.941], [9.052, 10.134, 20.939], [1.391, 5.01, 24.165], [4.049, 10.26, 23.065], [5.488, 10.256, 24.593], [2.637, 1.517, 22.583], [2.79, 6.211, 16.041], [3.84, 1.576, 19.111], [8.348, 3.033, 17.016], [7.773, 8.614, 13.182], [1.8, 4.712, 16.664], [5.494, 6.474, 17.476], [6.855, 8.393, 16.358], [6.733, 8.362, 11.598], [6.063, 7.487, 14.022], [8.361, 6.452, 13.324], [0.507, 7.058, 13.432], [9.005, 8.44, 14.773], [6.874, 10.009, 13.919], [5.905, 8.606, 19.264], [1.344, 10.556, 20.316], [4.016, 5.034, 19.112], [5.134, 5.3, 15.111], [3.742, 2.434, 14.851], [8.005, 5.714, 15.859], [5.149, 10.494, 19.331], [6.406, 6.605, 15.851], [9.113, 1.449, 18.995], [4.912, 6.86, 19.248], [2.275, 9.223, 16.574], [7.748, 10.83, 16.47]]}, "run_times": ["melt and quench of 2 cells with the learned potential PET-MAD, 64 runs (169 atoms): 2,035 to 5,130 s each on 4 vCPUs (AMD EPYC, Intel Xeon).", "r²SCAN relaxation, 128 runs (169 atoms): 124 to 1,449 s each on 16 vCPUs (AMD EPYC, Intel Xeon).", "HSE06 single point, 4 runs (169 atoms): 440 to 736 s each on 16 vCPUs (AMD EPYC, Intel Xeon)."]}